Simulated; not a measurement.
{"formula": "La4Y3", "space_group": "I4/mmm", "property": "plasma frequency and Fermi velocity", "method": {"name": "r²SCAN", "program": "The DFT code and BoltzTraP2 26.3.1", "known_error": "In our tests on 28 metals, its plasma frequencies missed the measured ones by 13% in the median and were mostly too high, most of all in the magnets Fe and FeSn, at 1.7 and 2.6 times the measured."}, "notes": ["BoltzTraP2 interpolated the bands from 218 irreducible k-points. The sums over the Fermi surface are at 300 K, without spin–orbit coupling. The plasma frequency is Drude's, unscreened. All electrons are taken to have one mean free path λ, which isn't calculated. Correlations that make electrons heavier are left out.", "These are the figures of the magnetic order that is given, and can change much with that order.", "The remaining notes are on the crystal's structure and ground state.", "r²SCAN can give a metal moments that are too large, or that the real one lacks, and can choose the wrong order."], "structure": {"cell": {"a": 3.762, "c": 35.899}, "sites": [["La", "4e", 0, 0, 0.1465], ["La", "4e", 0, 0, 0.4264], ["Y", "2a", 0, 0, 0], ["Y", "4e", 0, 0, 0.283]], "relaxed_in": "r²SCAN", "starting_structure": "a calculated one from the Alexandria database"}, "values": {"plasma_frequency_eV": 3.02, "rms_fermi_velocity_1e5_m_per_s": 3.47, "resistivity_times_mean_free_path_1e-16_ohm_m2": 19.7, "lowest_plasma_frequency_eV": 1.63, "highest_plasma_frequency_eV": 3.52, "resistivity_times_mean_free_path_along_best_axis_1e-16_ohm_m2": 14.7, "resistivity_times_mean_free_path_along_worst_axis_1e-16_ohm_m2": 62.7, "spin_polarisation_of_current_percent": -3}, "ground_state": {"method": "r²SCAN", "program": "dft", "energy_above_hull_meV_per_atom": 15, "magnetic_order": "ferromagnetic"}, "notes_on_the_results": {"notes": ["The plasma frequency is 3.52 eV in the ab plane and 1.63 along c, with a root mean square of 3.02.", "The resistivity times λ is 14.7 × 10⁻¹⁶ Ω m² in the ab plane and 62.7 along c, with a harmonic mean of 19.7.", "The mean plasma frequency is 2.11 eV for the majority spin and 2.17 eV for the minority spin, which add in squares. In these sums the two spins have 0.64 and 0.42 states per eV and atom, with root-mean-square velocities of 3.11 and 3.94 × 10⁵ m/s. With one relaxation time, the current's spin polarisation is 3%, in favour of the minority spin."]}, "run_times": {"this_property": ["r²SCAN single point with band energies, 5 runs (7 atoms, 400 k-points, spin-polarised): from 24 s (bands at 40 k-points) to 39 s (bands at 320 k-points) on 16 vCPUs (AMD EPYC), summing to 2.8 min.", "BoltzTraP2, band interpolation and Boltzmann transport, 3 runs (7 atoms): from 5 s (19 bands, 40 irreducible k-points) to 6 s (20 bands, 218 irreducible k-points) on 4 vCPUs, summing to 16 s.", "Together these used 45 vCPU-minutes."]}}